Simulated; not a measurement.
{"formula": "Sr2InGa7", "space_group": "P-4m2", "property": "orbital make-up of the electronic states", "method": {"name": "r²SCAN, with Löwdin's projections of the states", "program": "our DFT code", "known_error": "In our tests on 61 crystals, our DFT code and VASP agreed within 0.05 eV on a centre and 1 point on a share nine times in ten, but another choice of orbitals often changes a share by 10 to 60% of itself, and typically moves a centre by 0.1 eV, or by 0.3 for an early metal's d and 0.7 for a metal's p."}, "notes": ["Our DFT code projects the states on free atoms' orbitals, made orthogonal by Löwdin's method, and our own script averages over energy, so counts and shares are approximate.", "A shell's centre is the mean energy of the middle 80% of its filled states, over all its element's atoms, and its marks are the means around their 10% and 90% points. Its count includes its share of the bonds, so a formally empty shell has one too.", "Energies are from the Fermi level, and states are counted down to −17 eV. A shell may have gaps between its marks, so its centre is a mean and needn't be a level. Weight in a distant band can pull a mark far out, and the centre too.", "Densities of states are of both spins, and are converged to about 5%, except beside narrow peaks and in dips. Those at the Fermi level are averaged over about 0.1 eV, so beside a steep edge they take in its tail.", "The rest of the states lies in shells that aren't named, such as most elements' outer s, or in no orbital, as between the atoms. Most metals' empty p shells aren't projected on, so their neighbours' counts and shares take in part of that weight.", "The empty d shell of Sr is projected on for the shares, and not for the counts.", "The d shell of Sr is wide enough to take in part of the neighbours' states, so its weight at the Fermi level can be too high.", "These states are calculated without spin–orbit coupling, which would split In 5p."], "structure": {"cell": {"a": 4.496, "c": 10.843}, "sites": [["Sr", "2g", 0, 0.5, 0.258], ["In", "1a", 0, 0, 0], ["Ga", "1b", 0.5, 0.5, 0], ["Ga", "1c", 0.5, 0.5, 0.5], ["Ga", "1d", 0, 0, 0.5], ["Ga", "2g", 0, 0.5, 0.6275], ["Ga", "2g", 0, 0.5, 0.8582]], "relaxed_in": "r²SCAN", "starting_structure": "a calculated one from the Alexandria database"}, "values": {"filled_shells": {"In 5s": {"electrons_per_atom": 1.0, "centre_eV": -6.03, "lower_mark_eV": -9.8, "upper_mark_eV": -1.7}, "In 5p": {"electrons_per_atom": 2.1, "centre_eV": -3.82, "lower_mark_eV": -8.6, "upper_mark_eV": -0.9}, "Ga 4s": {"electrons_per_atom": 1.1, "centre_eV": -6.65, "lower_mark_eV": -9.9, "upper_mark_eV": -2.4}, "Ga 4p": {"electrons_per_atom": 2.3, "centre_eV": -3.41, "lower_mark_eV": -8.1, "upper_mark_eV": -0.9}}, "states_at_the_fermi_level_per_eV_per_atom": 0.23, "mean_states_per_eV_per_atom_in_ranges_from_the_fermi_level": {"−1.5 to 0 eV": 0.3, "−0.3 to 0 eV": 0.19, "0 to 0.3 eV": 0.21, "0 to 1.5 eV": 0.36}, "shares_at_the_fermi_level_percent": {"Ga 4p": 59, "Sr 4d": 14, "Ga 4s": 13, "In 5p": 8, "In 5s": 3, "the rest": 3}, "states_at_the_fermi_level_per_eV_per_atom_of_its_element": {"Sr 4d": 0.16, "In 5s": 0.08, "In 5p": 0.17, "Ga 4s": 0.041, "Ga 4p": 0.19}}, "ground_state": {"method": "r²SCAN", "program": "our DFT code", "energy_above_hull_meV_per_atom": 12, "magnetic_order": "none"}, "notes_on_the_results": {"notes": ["Within 1.5 eV of the Fermi level the density of states, per eV and atom and averaged over about 0.1 eV, is highest (0.57) at +1.00 eV. Within 1.5 eV of the Fermi level it is lowest (0.15) at −0.10 eV."]}, "run_times": {"this_property": ["Our DFT code, r²SCAN single point with density of states, 2 runs (10 atoms, 256 k-points, 1,350-point k-mesh for the density of states): 29 to 32 s each on 16 vCPUs (AMD EPYC).", "Of these, the runs added for the analysis of the shells (methods run: r²SCAN) used 7.7 vCPU-minutes.", "Of these, the runs added for the analysis of the Fermi level (methods run: r²SCAN) used 8.5 vCPU-minutes.", "A calculation may also rest on runs that weren't added for it."]}}